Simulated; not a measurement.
{"formula": "Ba2Zn2P3", "space_group": "C2/m", "property": "band gap under pressure", "method": {"name": "r²SCAN+rVV10, from cells of slightly less and more volume with the shape and atoms relaxed, at 0 K", "program": "dft", "known_error": "In our tests of r²SCAN on nine mostly stiff crystals without moments, the gap's dE/d ln V was on average 1.0 eV from the measured one and its dE/dP 7 meV per GPa, though a soft crystal's error per GPa can be many times that."}, "caution": "Some of these results are doubtful; see the notes after them.", "structure": {"cell": {"a": 16.617, "b": 4.233, "c": 11.965, "beta": 126.43}, "sites": [["Ba", "4i", 0.1103, 0, 0.4504], ["Ba", "4i", 0.2297, 0, 0.8331], ["Zn", "4i", 0.0845, 0, 0.1393], ["Zn", "4i", 0.464, 0, 0.1814], ["P", "4i", 0.1006, 0, 0.949], ["P", "4i", 0.361, 0, 0.7257], ["P", "4i", 0.4372, 0, 0.3856]], "relaxed_in": "r²SCAN+rVV10", "starting_structure": "a calculated one, made by putting other elements into a structure from the Materials Project or the Crystallography Open Database and relaxing it with the learned potential PET-OMat"}, "values": {"gap_slope_with_pressure_meV_per_GPa": -16.5, "gap_slope_with_log_volume_eV": 0.88, "least_direct_gap_slope_with_log_volume_eV": 0.69, "hydrostatic_bulk_modulus_GPa": 53.1}, "ground_state": {"method": "r²SCAN+rVV10", "program": "dft", "energy_above_hull_meV_per_atom": 29, "band_gap_eV": 0.22, "magnetic_order": "none"}, "notes_on_the_results": {"notes": ["With 1% less and more volume (steps of 0.01 in ln V), and the shape and atoms relaxed, the pressure changes by +0.55 and −0.51 GPa, which is a bulk modulus of 53.1 GPa. Each 1% of volume changes a by 0.30%, b by 0.27% and c by 0.41%, and the angles too.", "The r²SCAN+rVV10 gap changes by −9 meV when squeezed and by +8 meV when stretched, so dE/d ln V is 0.88 eV and dE/dP is −16.5 meV per GPa.", "The least direct gap changes by −8 meV when squeezed and by +6 meV when stretched, so its dE/d ln V is 0.69 eV and its dE/dP is −13.0 meV per GPa.", "A slope of under 1 eV in the volume is within the method's error, so even its sign is unsure.", "The remaining notes are on the crystal's structure and ground state.", "In r²SCAN+rVV10, a gap as narrow as this crystal's is often half the real one, or less."]}, "run_times": {"this_property": ["r²SCAN+rVV10 relaxation in a fixed cell, 9 runs (14 atoms, 120 k-points): from 14 s (1 step) to 30 s (5 steps) on 16 vCPUs (AMD EPYC), summing to 3.1 min.", "r²SCAN+rVV10 single point with band energies, 3 runs (14 atoms, 81 k-points): from 15 s to 18 s (both of those: bands at 141 k-points) on 16 vCPUs (AMD EPYC), summing to 50 s.", "Together these used 62 vCPU-minutes."]}}